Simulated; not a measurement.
{"formula": "KCaSbCl6", "space_group": "P312", "property": "relaxed structure and formation energy", "method": {"name": "r²SCAN+rVV10", "program": "dft"}, "notes": ["A learned potential took the relaxation's first steps, and DFT finished it. No distortion of lower symmetry was looked for, except any that an order of spins or orbitals brings, so the crystal may be unstable against one.", "The values with spin–orbit coupling rest on a further run, with no atom moved. All the others leave it out.", "The hull is built from a list of measured and predicted phases of these elements, in the same method. Most of those were relaxed by a learned potential and then loosely by DFT, which in a few left the potential's cell as it was.", "The formation energy is relative to bcc K, fcc Ca, rhombohedral Sb and Cl₂ molecules.", "Our list of phases has no other structure of this formula, so none was compared.", "The gap of a halide in r²SCAN+rVV10 is typically 25 to 35% too narrow, by our tests.", "With spin–orbit coupling a gap in r²SCAN+rVV10 is usually too narrow, so it needn't be nearer the real one than the gap without."], "values": {"formation_energy_eV_per_atom": -1.917, "energy_above_hull_meV_per_atom": 36, "cohesive_energy_eV_per_atom": 3.45, "band_gap_eV": 3.79, "gap_is_direct": true, "least_direct_gap_eV": 3.79, "density_g_per_cm3": 2.49, "volume_Å3_per_atom": 30.66, "magnetic_order": "none", "formation_energy_with_spin_orbit_eV_per_atom": -1.913, "band_gap_with_spin_orbit_eV": 3.47, "least_direct_gap_with_spin_orbit_eV": 3.47, "dimensions_of_bonding": 3, "is_polar": false, "nearest_neighbours_Å": {"Sb–Cl": 2.66, "Ca–Cl": 2.73, "K–Cl": 3.1}, "neighbours": {"K": "6 Cl at 3.10 Å [KCl₆ octahedron]", "Ca": "6 Cl at 2.73 Å [CaCl₆ octahedron, angles 81 to 95°]", "Sb": "6 Cl at 2.66 Å [SbCl₆ octahedron, angles 84 to 95°]", "Cl": "1 Sb at 2.66 Å, 1 Ca at 2.73 Å and 1 K at 3.10 Å"}, "lowest_mixture_of_other_formulas": [{"formula": "KCa2Cl5", "space_group": "P2_1/c", "share_of_atoms": 0.444, "formation_energy_eV_per_atom": -2.702, "structure_is_by_analogy": true}, {"formula": "SbCl3", "space_group": "Pnma", "share_of_atoms": 0.333, "formation_energy_eV_per_atom": -1.099, "structure_is_from": "the Materials Project"}, {"formula": "K2SbCl5", "space_group": "P2_1/c", "share_of_atoms": 0.222, "formation_energy_eV_per_atom": -1.736, "structure_is_from": "the Materials Project"}], "energy_above_that_mixture_meV_per_atom": 36}, "structure": {"cell": {"a": 7.016, "c": 6.474}, "sites": [["K", "1a", 0, 0, 0], ["Ca", "1d", "1/3", "2/3", 0.5], ["Sb", "1f", "2/3", "1/3", 0.5], ["Cl", "6l", 0.3699, 0.0069, 0.7335]], "relaxed_in": "r²SCAN+rVV10", "before_relaxation": {"source": "a calculated one from the Alexandria database", "space_group": "P312", "cell": {"a": 7.098, "c": 6.892}, "sites": [["K", "1a", 0, 0, 0], ["Ca", "1d", "1/3", "2/3", 0.5], ["Sb", "1f", "2/3", "1/3", 0.5], ["Cl", "6l", 0.371, 0.008, 0.721]]}}, "notes_on_the_results": {"notes": ["Through its 6 Cl, Ca shares edges with 3 Sb. Through its 6 Cl, Sb shares edges with 3 Ca. That count leaves out K.", "No moments survive from a start with parallel spins.", "The band gap is direct, at a point near k = (0.33, 0.33, 0.21). The valence bands are as high at A, to within 0.01 eV. Here k is in the reciprocal axes of the conventional cell."], "on_the_method": {"known_error": "On compounds with a large volume per atom in our tests, it missed measured formation enthalpies by 0.06 eV per atom and volumes by 1.7% on average. Its competing phases and elements may have used any of our builds. Put on one zero, their energies agreed within 0.13 meV per atom in nine of ten, but about one magnetic run in fifty ended in another state."}}, "run_times": {"relaxation_and_ground_state": ["The learned potential PET-MAD, first guess at the structure, which DFT may not use (9 atoms): 10 s on 4 vCPUs (AMD EPYC).", "r²SCAN+rVV10 single point, 3 runs (9 atoms): from 9 s (3×3×3 k-mesh) to 16 s (150 k-points) on 4 vCPUs (Intel Xeon), summing to 38 s.", "r²SCAN+rVV10 relaxation (9 atoms, 4×4×4 k-mesh, 6 steps): 22 s on 4 vCPUs (Intel Xeon).", "r²SCAN+rVV10 single point with band energies, 2 runs (9 atoms, 4×4×4 k-mesh): 19 s (bands at 22 k-points) and 25 s (bands at 49 k-points) on 4 vCPUs (Intel Xeon).", "r²SCAN+rVV10+SOC single point with band energies, 2 runs (9 atoms, 3×3×3 k-mesh): 8 s (bands at 8 k-points) and 9 s (with a search for the band edges over many further k-points) on 16 vCPUs (Intel Xeon).", "Together these used 12 vCPU-minutes."]}}